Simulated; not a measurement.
{"film": "amorphous In–Ga–Zn oxide (In:Ga:Zn = 3:1:2)", "defect": "an added water molecule", "series": "Water molecules in amorphous In–Ga–Zn oxide (In:Ga:Zn = 3:1:2), from site to site", "method": "Plane-wave PAW DFT in our DFT code, at the one k-point (¼, ¼, ¼) and at the film's own fixed lattice. r²SCAN found the structures, with the middle of a smooth cutoff at 330 eV in the searches and then at 540 eV. HSE06, DD-PBE0 and HISS are single points at those structures, at 510 eV. DD-PBE0 has 1/ε∞ = 0.26 of exact exchange, by the film's calculated ε∞, and HISS is a double range-separated hybrid. An even number of electrons was relaxed without spin, and then tested for a lower magnetic state in r²SCAN, but not in the hybrids. \"HSE06, relaxed\" is no single point, but has each structure converged again in HSE06. At each charge DFT relaxed starting structures about the site. Where a first round of those gave a form of the wanted sort, with an even number of electrons, a learned potential proposed more. The lowest form of that sort was taken, which needn't be the lowest in the cell. Where hops were searched, it then settled, step by step, into any lower minimum that it reaches with its charge kept, either over less than 0.2 eV or, if that minimum is no hop away, by a way no higher than its lowest hop. The film wasn't annealed about it. Only the neutral molecule was searched, whole or split into two hydroxyls. For those, each H in turn was also tried on every O within 6 Å of the chosen one, so they needn't be neighbours. The first starts lay within about 3.5 Å of the chosen O, and were followed wherever they relaxed to. No dispersion correction was added, which would lower a molecule's energy in the film. Its turning and rattling are treated as harmonic vibrations, which is crude in a wide void. A formation energy counts from the free molecule at rest. The edges are from a 2×2×2 mesh through Γ. Electrons that spread over more than a quarter of the atoms are the band's, and give no value. Atoms' charges and spins, lengths and harmonic wavenumbers are r²SCAN's, the last with all but the defect's own atoms held. A free energy adds the ideal gases, those atoms' modes and an O₂'s spin states, less the chosen O's three modes for each O of the film that those atoms include or replace, and no other change in the film's vibrations or edges. To see whether the glass itself had relaxed, each of r²SCAN's forms was undone and relaxed, which can miss a gain. A form one hop away wasn't, and may include one. It's the end of a hop that was recorded, and others may end lower. In, Ga and Zn count as bonded to O, F or N within 2.65, 2.35 and 2.5 Å, and to Cl within 0.35 more. Two anions are bonded within 2.1 Å, or 2.3 with Cl. A metal's count of O leaves out an added O₂. Its bond to O is broken or made if it passes that length by 0.15 Å on both sides. Coordinates are in Å from the middle of the defect's anions, or from the O that has most of a lone hole, as are a form's distances to the chosen site and to other forms. The film's change leaves out any atom that is added or taken out, with its bonds.", "film's_making": "The film is modelled by 7 cubic, periodic and stoichiometric cells of 168 atoms, with no surface and no hydrogen of their own. A learned potential cooled each from a melt, at 10 K/ps from 1,900 to 700 K, at no pressure. 1 more of this film's cells was dropped for beginning to crystallise. r²SCAN relaxed the cells to zero pressure, though a cube keeps a shear stress of about 1 GPa, and aged them: it put a vacancy (neutral, and +2) or a proton at each O, or a hydride beside each metal atom, relaxed, undid that and relaxed again, and kept any form that was over 0.04 eV lower with no O–O or metal–metal bond. A wider search can still find lower ones. A sputtered or ALD film isn't made so, and its structure may differ.", "known_errors": "At 30 sites of ten such defects in three compositions, r²SCAN's search was repeated with up to twice the starts and other random shakes. Of their 55 forms, 51 kept their energy within 0.05 eV. The other four differed by 0.3 to 0.5 eV (20 to 35% of r²SCAN's mean gap), two each way, so a search can miss a lower form. In cells four times as large, relaxed again in r²SCAN at the lower cutoff and with no new search, 55 formation energies moved by 0.13 eV, and 39 levels by 0.12 (root mean squares; both about 9% of that gap). Those of charged added O, of two holes and of two trapped electrons moved by up to 0.5. At the same structures, 16 r²SCAN levels differed in VASP by 0.04 eV, and 47 formation energies by 0.08 (root mean squares; 3 and 6% of that gap).", "lab_check": "No energy or level of this defect in an amorphous film was compared with a measurement, so those and their trends with composition are unchecked. In crystals, the enthalpies of making Zn(OH)₂, GaOOH and In(OH)₃ from their metals' oxides and water vapour were compared with measured ones, at 298 K and with r²SCAN's harmonic modes. HSE06's were 20% off (0.14 eV for each H₂O; a root mean square), within our bar of 0.2 eV, DD-PBE0's 19%, HISS's 18% and r²SCAN's 6%. HSE06's changes between metals were off by 97% of the measured changes (0.2 eV), which misses our bar of 50%, mostly as it binds GaOOH's water too weakly. The other hybrids' were about as far off, and r²SCAN's by 25%.", "cell": {"atoms": "In36 Ga12 Zn24 O96", "side_Å": 13.04, "film's_density_g/cm³": 6.19}, "site": "cell 3, site 96, an O that was chosen beside its cell's widest void, though its defect then led to a lower form of the cell", "cell's_gap_eV": {"r²SCAN": 1.16, "HSE06": 2.23, "DD-PBE0": 3.01, "HISS": 3.11, "HSE06, relaxed": 2.28}, "charges": [{"charge": "0", "starting_structures": "163", "it_is": "two hydroxyls", "its_anions": [{"atom": "O", "its_metals_(and_how_many_O_each_has)": "Ga at 1.86 Å (4 O), Zn at 2.02 Å (4 O)", "Bader_charge_e": -1.31}, {"atom": "O", "its_metals_(and_how_many_O_each_has)": "In at 2.11 Å (5 O), In at 2.33 Å (6 O)", "Bader_charge_e": -1.25}], "hydrogen": [{"nearest_O_Å": 0.965, "next_O_Å": 2.92, "between_those_O_Å": 2.97, "nearest_O's_metals": "In at 2.11 Å (5 O), In at 2.33 Å (6 O)", "other_H_Å": 4.921, "Bader_charge_e": 0.57}, {"nearest_O_Å": 0.971, "next_O_Å": 1.87, "between_those_O_Å": 2.76, "nearest_O's_metals": "Ga at 1.86 Å (4 O), Zn at 2.02 Å (4 O)", "other_H_Å": 4.921, "Bader_charge_e": 0.61}], "from_the_chosen_site_Å": 1.89, "film's_change": {"furthest_move": "In by 1.18 Å", "move_over_0.5_Å": "1 In", "bonds_broken": "1 In–O"}, "atoms_within_3.5_Å_xyz": "In 0.68 -0.77 0.50; O -0.97 0.46 0.80; O 1.21 0.37 -1.26; H -1.76 -0.23 -0.74; Ga -0.68 2.29 0.73; O -2.25 -0.13 -1.57; O 2.25 0.13 1.57; O 1.55 -2.33 -0.52; O -0.14 -2.09 2.02; O 0.99 2.87 0.34; H 1.97 0.63 2.35; In 2.67 1.69 -0.10; In -2.49 -0.45 1.90; O -2.44 -2.12 0.53; Zn 0.56 0.93 -3.13; O -1.88 2.81 -0.64", "its_own_atoms'_wavenumbers_cm⁻¹": [3774, 3587, 906, 744, 678, 605, 564, 435, 355, 268, 177, 177], "formation_energy_eV": {"r²SCAN": -1.49, "HSE06": -1.32, "DD-PBE0": -1.35, "HISS": -1.6, "HSE06, relaxed": -1.31}, "to_add_for_a_free_energy_eV": {"against": "0.01 bar of H₂O", "100 °C": 0.82}, "lowest_form_of_the_other_sort": {"it_is": "a whole molecule", "its_anions": [{"atom": "O", "its_metals_(and_how_many_O_each_has)": "In at 2.43 Å (6 O)", "Bader_charge_e": -1.22}], "hydrogen": [{"nearest_O_Å": 0.982, "next_O_Å": 1.9, "between_those_O_Å": 2.79, "nearest_O's_metals": "In at 2.43 Å (6 O)", "other_H_Å": 1.563, "Bader_charge_e": 0.62}, {"nearest_O_Å": 0.971, "next_O_Å": 2.26, "between_those_O_Å": 2.8, "nearest_O's_metals": "In at 2.43 Å (6 O)", "other_H_Å": 1.563, "Bader_charge_e": 0.6}], "from_the_chosen_site_Å": 3.27, "film's_change": {"furthest_move": "In by 0.15 Å"}, "its_own_atoms'_wavenumbers_cm⁻¹": [3686, 3420, 1621, 739, 622, 473, 214, 165, 135], "formation_energy_eV": {"r²SCAN": -0.89, "HSE06": -0.59, "DD-PBE0": -0.61, "HISS": -0.65, "HSE06, relaxed": -0.59}, "to_add_for_a_free_energy_eV": {"against": "0.01 bar of H₂O", "100 °C": 0.8}}}], "two_hydroxyls_over_the_whole_molecule_eV": {"r²SCAN": -0.61, "HSE06": -0.73, "DD-PBE0": -0.74, "HISS": -0.94, "HSE06, relaxed": -0.71}, "notes": ["Adding this defect and undoing it lowered the cell by 1.44 eV in r²SCAN, so the search began again from the lower cell, in which the chosen O may have moved, and all values are counted from that."], "note_on_the_runs": "A run of rough relaxations has up to four, with the time of all and the steps of the longest.", "run_times": ["rough r²SCAN relaxations of a search, in our DFT code, 135 runs (168 to 171 atoms): 55 to 2,507 s each on 4 vCPUs (AMD EPYC, Intel Xeon).", "relaxations with a learned potential, and not DFT, 3 runs (171 atoms): 5 to 9 s each on one shared H100.", "r²SCAN relaxation and single point, in our DFT code, 6 runs (168 to 171 atoms): 180 to 428 s each on 8 vCPUs (AMD EPYC, Intel Xeon).", "single points in HSE06, DD-PBE0, HISS, with the search for lower states, in our DFT code, 3 runs (168 to 171 atoms): 41 to 66 s each on one H100.", "HSE06 relaxation and single point, in our DFT code, 3 runs (168 to 171 atoms): 26 to 30 s each on one H100.", "r²SCAN force constants by finite differences, in our DFT code, 3 runs (168 to 171 atoms): 343 to 1,217 s each on 8 vCPUs (Intel Xeon).", "the molecule H₂O in each method, with its modes, in our DFT code (3 atoms): 463 s on 8 vCPUs (Intel Xeon).", "rough r²SCAN relaxations of a search, in our DFT code (168 atoms): 52 s on 8 vCPUs (AMD EPYC).", "single points in r²SCAN, HSE06, DD-PBE0, HISS, with the search for lower states, in our DFT code (168 atoms): 131 s on one H100.", "single points in HSE06, with the search for lower states, in our DFT code (168 atoms): 43 s on one H100."]}